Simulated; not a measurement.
{"formula": "K4Pu3SbS8", "space_group": "R-3m", "property": "magnetic ordering temperature, exchange couplings and magnons", "method": {"name": "r²SCAN+rVV10 fit to collinear orders' energies, with a classical Monte Carlo", "program": "The DFT code and UppASD 6.0.2", "known_error": "Our tests had too few crystals with such spins to give its error."}, "notes": ["These values belong to the calculated collinear order, which may well not be the real one, and another order would have others.", "The couplings are from the energies of collinear orders, with the relaxed crystal held. 11 runs were made, in cells of up to 32 atoms. The k-meshes have 24 to 64 points.", "The Curie–Weiss temperature is much rougher than an ordering temperature, and can have the wrong sign where couplings compete.", "With the same couplings, quantum spins S would have mean-field and Curie–Weiss temperatures (S + 1)/S times as large as these classical ones.", "The remaining notes are on the crystal's structure and ground state.", "A partly filled 5f shell has several states in r²SCAN, and a calculation can end in one that is up to 0.1 eV per atom above the lowest, with another gap and another ranking of the magnetic orders.", "r²SCAN puts the filled 5f levels of plutonium too high and the empty ones too low, so the real gap may be much wider than r²SCAN's.", "With spin–orbit coupling a gap in r²SCAN+rVV10 is usually too narrow, so it needn't be nearer the real one than the gap without.", "r²SCAN+rVV10 can choose the wrong magnetic order, or give one to a crystal that really has none."], "caution": "Some of these results are doubtful; see the notes after them.", "values": {"curie_temperature_K": null}, "structure": {"cell": {"a": 8.238, "c": 21.654}, "sites": [["K", "3a", 0, 0, 0], ["K", "9e", 0.5, 0, 0], ["Pu", "9d", 0.5, 0, 0.5], ["Sb", "3b", 0, 0, 0.5], ["S", "6c", 0, 0, 0.2358], ["S", "18h", 0.1678, 0.8322, 0.0982]], "relaxed_in": "r²SCAN+rVV10", "starting_structure": "a calculated one from the Alexandria database"}, "ground_state": {"method": "r²SCAN+rVV10", "program": "dft", "energy_above_hull_meV_per_atom": 6, "magnetic_order": "ferromagnetic", "kind_of_order_is_decided_in_this_method": false}, "notes_on_the_results": {"notes": ["Because of the f moments of Pu, none of the figures below is given as a value.", "They are fitted to E = −Σ J e·e over pairs of unit vectors, so a positive J favours parallel spins. There are 5 couplings, out to 8.2 Å, which take in those of longer bonds. Of the couplings, 2 are too small to tell from none, and taken as none. The fit misses the energies by 0.07 meV per spin, where those energies span 22 meV per spin. The spins are Pu 5.0 μB, by the orders' net moments. Spin–orbit coupling is left out, and the functional describes the f moments of Pu badly, so what follows may be far from the truth.", "The chief couplings in meV, each with the first atom's number of such neighbours: Pu–Pu +7.77 (4 at 4.12 Å), +0.61 (4 at 8.24 Å), −0.22 (2 at 8.24 Å).", "All of one atom's couplings add up to: Pu +33.0 meV.", "In the model this order is stable against every small turn, so no spiral, canting or other order lies lower.", "In a classical Monte Carlo (UppASD) it orders at 54 K, against 128 K in mean field. In one direction its order has next to no stiffness, since its layers or chains are hardly coupled or since couplings cancel, and a lone layer or chain of such spins never quite orders. So the Monte Carlo's figure is only an estimate: the temperature at which the order spreads across the finite sample that was simulated, or across one of its layers. Whether and where the real crystal orders would depend on its anisotropy and on quantum fluctuations, which are left out. The Curie–Weiss temperature is +128 K for these classical spins.", "Magnons, by UppASD's linear spin-wave theory without anisotropy: their band is 20 meV wide, and some spins twist almost freely, at least in one direction, so no stiffness is given for the long waves.", "The remaining notes are on the crystal's structure and ground state.", "The ground state's moments on plutonium are the spins alone, without the orbital moments that spin–orbit coupling brings. The real moments on plutonium, and their order, may be quite different, or they may vanish.", "The magnetic order is undecided, since the lowest states are too close to rank with confidence."]}, "run_times": {"this_property": ["r²SCAN+rVV10 single point, 11 runs (spin-polarised): from 44 s (16 atoms, 4×4×4 k-mesh) to 9.3 min (32 atoms, 24 k-points) on 16 vCPUs (Intel Xeon), summing to 34 min.", "UppASD, classical Heisenberg Monte Carlo temperature scan with the model's ground state and spin waves (3 spins and 15 couplings per cell, supercells of some thousands of spins): 65 s on 16 vCPUs (AMD EPYC).", "Together these used 9.5 vCPU-hours."]}}